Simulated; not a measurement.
{"formula": "Tl3Mn2SnBr9", "space_group": "P-3m1", "property": "magnetic ground state among collinear orders", "method": {"name": "r²SCAN+U+rVV10 (U = 1.7 eV on Mn)", "program": "dft", "known_error": "On oxides and halides with a U in our tests, it told rightly whether a magnet has a net moment or is an antiferromagnet in 158 of 184, missed measured ordered moments by 0.3 μB on average, and gave an order to 10 of 11 that really have none. Its competing phases and elements may have used any of our builds. Put on one zero, their energies agreed within 0.13 meV per atom in nine of ten, but about one magnetic run in fifty ended in another state."}, "notes": ["The moments are spins alone, and a site's is that within a sphere whose radius is about 0.4 of its atom's shortest bond.", "The values with spin–orbit coupling rest on a further run, with no atom moved and the spins started along c. All the others leave it out.", "In our tests on five chlorides and bromides, the gap in r²SCAN with a U was up to 1.5 eV too narrow.", "With spin–orbit coupling a gap in r²SCAN+U+rVV10 is usually too narrow, so it needn't be nearer the real one than the gap without."], "caution": "Some of these results are doubtful; see the notes after them.", "values": {"magnetic_order": "antiferromagnetic", "kind_of_order_is_decided_in_this_method": true, "net_moment_μB_per_formula_unit": 0.0, "site_moments_μB": {"Mn": [4.47, -4.47]}, "with_spin_orbit": {"sizes_of_spin_moments_μB": {"Mn": 4.46}}, "without_it_on_the_same_k_points": {"sizes_of_spin_moments_μB": {"Mn": 4.47}}, "list_of_orders": [{"order": "the ground state's order (spins opposed in all of the Mn–Mn pairs at 5.42 Å and all at 7.89 Å)", "energy_meV_per_magnetic_atom": -16.7}, {"order": "spins opposed in 2/3 of the Mn–Mn pairs at 5.42 Å and 1/3 at 7.89 Å", "energy_meV_per_magnetic_atom": -12.6}, {"order": "spins opposed in all of the Mn–Mn pairs at 5.42 Å and none at 7.89 Å", "energy_meV_per_magnetic_atom": -12.5}, {"order": "spins opposed in 2/3 of the Mn–Mn pairs at 5.42 Å and 2/3 at 7.89 Å", "energy_meV_per_magnetic_atom": -8.5}, {"order": "parallel spins", "energy_meV_per_magnetic_atom": 0}]}, "structure": {"cell": {"a": 7.576, "c": 9.742}, "sites": [["Tl", "1a", 0, 0, 0], ["Tl", "2d", "1/3", "2/3", 0.2723], ["Mn", "2d", "1/3", "2/3", 0.8369], ["Sn", "1b", 0, 0, 0.5], ["Br", "3e", 0.5, 0, 0], ["Br", "6i", 0.168, 0.832, 0.6907]], "relaxed_in": "r²SCAN+U+rVV10 (U = 1.7 eV on Mn)", "starting_structure": "a calculated one from the Alexandria database"}, "ground_state": {"method": "r²SCAN+U+rVV10", "program": "dft", "energy_above_hull_meV_per_atom": 81}, "notes_on_the_results": {"notes": ["By their coarse meshes of k-points, the list's energies can be several meV off.", "Spins are opposed in all of the Mn–Mn pairs at 5.41 Å and in none at 7.58 Å. The spins form alternating (001) layers, 3.2 to 6.6 Å apart. The pairs that Br bridges at over 140° are Mn–Br–Mn at 5.41 Å (180°), all opposed.", "This is the lowest state found from eight collinear starts. The list's distances and energies, per Mn, are from rougher runs with fewer k-points, on the structure relaxed from parallel spins. With the two compared states relaxed and with the full k-points, this state lies 15.6 meV per Mn below parallel spins. The list leaves out further states, from −8.0 up."]}}